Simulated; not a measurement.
{"formula": "Li2CeP2", "space_group": "P-3m1", "property": "lattice thermal conductivity", "of": {"temperature_K": 600}, "method": {"name": "the phonons' Boltzmann equation with three-phonon, four-phonon and isotope scattering, and wave-like tunnelling between branches, on forces from r²SCAN", "program": "The DFT code, phono3py 4.13 and FourPhonon 1.3, with our own scripts for the force constants", "known_error": "In our test of r²SCAN near 300 K on 44 crystals that are bonded in three dimensions, it lay typically 13% above single crystals' measured values and 50% above polycrystals', and one in ten was off by a factor of 2."}, "notes": ["The crystal is taken as perfectly ordered, and any mixing of its elements on one kind of site, as in a solid solution, would usually lower the conductivity, and greatly if their masses differ widely.", "The conductivity is a mean over directions, for the perfect lattice as it is at 0 K, whether or not that survives to this temperature.", "The force constants were fitted to the forces in 114 randomly displaced supercells, with Born charges found by perturbation theory with r²SCAN.", "The strongest bonds set the cubic forces' share, which says little of a loosely held atom.", "The carriers' medians are weighted by the heat that each mode carries, and that of the free path needn't be the product of the other two. These medians follow whichever modes still carry the heat, so more scattering can raise them.", "Branches are counted from the lowest at each wavevector.", "The phonons' mesh has 3,179 wavevectors, and a listed mode's share of the heat is that of all its equivalent wavevectors together. The modes nearest Γ also stand for the longer waves that the mesh misses, so their shares, and those of the lowest frequencies, depend on the mesh.", "Tunnelling between branches is in the conductivity, and is left out of the shares of the heat and of the medians.", "Wavevectors q are in the reciprocal axes of the conventional cell.", "The remaining notes are on the crystal's structure and ground state.", "r²SCAN leaves the 4f electron of trivalent Ce at the Fermi level, which can make an insulator a metal. A partly filled 4f shell has several states in r²SCAN, and a calculation can end in one that is up to 0.1 eV per atom above the lowest."], "caution": "The crystal's structure or ground state is in some doubt; see the notes after the results.", "values": {"conductivity_W_per_m_K": 4.4, "conductivity_by_axis_W_per_m_K": {"a": 5.0, "b": 5.0, "c": 3.1}, "isotopically_pure_conductivity_W_per_m_K": 4.4, "conductivity_in_100_nm_grains_W_per_m_K": 2.9, "conductivity_by_axis_within_one_100_nm_grain_W_per_m_K": {"a": 3.6, "b": 3.6, "c": 1.6}, "frequency_below_which_heat_is_carried_in_100_nm_grains_cm-1": {"50%": 82, "90%": 211}, "percent_of_heat_by_the_lowest_three_branches_in_100_nm_grains": 83, "lattice_thermal_diffusivity_mm2_per_s": 2.2, "isochoric_heat_capacity_MJ_per_m3_K": 2.02, "heat_carriers": {"median_free_path_nm": 27, "median_speed_km_per_s": 2.9, "median_lifetime_ps": 8.3, "percent_of_heat_capacity_that_carries_half_the_heat": 0.9}, "frequency_below_which_heat_is_carried_cm-1": {"50%": 57, "90%": 186}, "percent_of_heat_by_frequency_cm-1": {"0 to 25": 17, "25 to 50": 25, "50 to 75": 18, "75 to 100": 14, "100 to 125": 10, "125 to 150": 4, "150 to 175": 0, "175 to 200": 3, "200 to 225": 3, "225 to 250": 2, "over 250": 3}, "percent_of_heat_by_branch": {"1": 24, "2": 27, "3": 37, "4": 2, "5": 2, "6": 1, "7 to 15": 6}, "modes_that_carry_the_most_heat": [{"branch": 3, "at": "q = (0, 0, 1/11)", "equivalent_wavevectors": 2, "frequency_cm-1": 23, "speed_km_per_s": 5.0, "lifetime_ps": 200, "percent_of_heat": 5.1}, {"branch": 3, "at": "q = (1/17, 0, 0)", "equivalent_wavevectors": 6, "frequency_cm-1": 31, "speed_km_per_s": 5.5, "lifetime_ps": 38, "percent_of_heat": 4.2}, {"branch": 3, "at": "q = (0, 1/17, 1/11)", "equivalent_wavevectors": 6, "frequency_cm-1": 37, "speed_km_per_s": 5.1, "lifetime_ps": 56, "percent_of_heat": 4.2}, {"branch": 1, "at": "q = (1/17, 0, 1/11)", "equivalent_wavevectors": 6, "frequency_cm-1": 22, "speed_km_per_s": 3.0, "lifetime_ps": 130, "percent_of_heat": 3.5}, {"branch": 2, "at": "q = (1/17, 0, 0)", "equivalent_wavevectors": 6, "frequency_cm-1": 19, "speed_km_per_s": 3.4, "lifetime_ps": 61, "percent_of_heat": 2.5}, {"branch": 2, "at": "q = (1/17, 0, 1/11)", "equivalent_wavevectors": 6, "frequency_cm-1": 23, "speed_km_per_s": 3.1, "lifetime_ps": 82, "percent_of_heat": 2.4}, {"branch": 1, "at": "q = (0, 1/17, 1/11)", "equivalent_wavevectors": 6, "frequency_cm-1": 22, "speed_km_per_s": 3.1, "lifetime_ps": 60, "percent_of_heat": 1.7}, {"branch": 1, "at": "q = (0, 1/17, 2/11)", "equivalent_wavevectors": 6, "frequency_cm-1": 32, "speed_km_per_s": 2.9, "lifetime_ps": 67, "percent_of_heat": 1.3}], "heat_capacity_weighted_anharmonic_linewidth_percent_of_frequency": 3.0, "that_linewidth_without_four_phonon_scattering_percent": 1.9, "cubic_forces_at_classical_thermal_displacements_percent_of_harmonic": 26, "four_phonon_percent_of_heat_carrying_phonons_scattering": 9, "tunnelling_percent_of_conductivity": 3}, "structure": {"cell": {"a": 4.152, "c": 6.656}, "sites": [["Li", "2d", "1/3", "2/3", 0.3787], ["Ce", "1a", 0, 0, 0], ["P", "2d", "1/3", "2/3", 0.7687]], "relaxed_in": "r²SCAN", "starting_structure": "a calculated one from the Materials Project"}, "ground_state": {"method": "r²SCAN", "program": "dft", "energy_above_hull_meV_per_atom": 10, "magnetic_order": "none"}, "notes_on_the_results": {"notes": ["The conductivity would be 11% higher without four-phonon scattering, and 1% lower in the relaxation-time approximation.", "Our own correction for the longest sound waves, which phono3py's mesh samples poorly, gives 11% of the conductivity.", "The grains' walls are taken to scatter every phonon. The conductivity in grains includes 0.14 W/(m K) of tunnelling, which was calculated again with the walls' scattering added to the modes' widths. The values by axis within one grain include tunnelling.", "Tunnelling isn't calculated again for the mean values without four-phonon scattering and with one isotope of each element, but is held at 0.14 W/(m K).", "By the fitted force constants, the lowest optical mode at Γ is 179 cm⁻¹, moving the atoms mostly perpendicular to c, with 47% of its kinetic energy on P, 35% on Ce and 18% on Li; and the lowest mode of the waves that double the cell, at A, is 52 cm⁻¹, moving the atoms mostly perpendicular to c, with 76% of its kinetic energy on Ce and 22% on P. A mode can be low because its atoms are heavy, so these shares needn't show which atom is held most loosely.", "A separate calculation of its harmonic spectrum, by frozen waves, found no imaginary mode at its own wavevectors.", "The remaining notes are on the crystal's structure and ground state.", "At its size, the gap in r²SCAN is typically 20 to 40% too narrow, by our tests, and can be under half the real one.", "Its Ce comes out tetravalent, with no moment, which is doubtful in a compound without N, O, F or Cl: in our tests Ce was trivalent in all 30 such compounds that had a gap and a measured structure, though most of their formulas ask for that. So the real crystal, if it exists, may have moments on Ce, and then a narrower gap or none, whatever the method's usual error."]}, "run_times": {"this_property": ["Drawing of randomly displaced supercells: 1 s on 4 vCPUs (AMD EPYC).", "r²SCAN single point, 100 runs: from 9 s (20 atoms, 16 k-points) to 25 s (25 atoms, 18 k-points) on 4 vCPUs (AMD EPYC), summing to 28 min.", "r²SCAN single point, 18 runs (30 atoms): from 7 s (18 k-points) to 15 s (36 k-points) on 16 vCPUs (AMD EPYC), summing to 2.9 min.", "r²SCAN DFPT permittivity and Born charges with their ground state (5 atoms, 288 k-points, 288-point k-mesh for the field's response in a reduced basis, 1,920-point k-mesh for the sum of the electric susceptibility): 3.7 min on 4 vCPUs (Intel Xeon Platinum 8488C).", "phono3py and FourPhonon, phonon Boltzmann transport with three-phonon scattering and randomly sampled four-phonon processes, after a fit of force constants to given forces (5 atoms, 3,179 three-phonon q-points): 6.0 min on 16 vCPUs (AMD EPYC).", "Together these used 4.5 vCPU-hours."]}}